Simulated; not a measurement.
{"formula": "La2RuIrGe4", "space_group": "Amm2", "property": "electric field gradients and quadrupole couplings", "method": {"name": "r²SCAN", "program": "dft", "known_error": "These runs use's own PAW data, which differ from the ground state's."}, "notes": ["The gradients are for atoms at rest. Vzz is the tensor's principal value of largest size. A coupling is the size of eQVzz/h, for the isotope's tabulated quadrupole moment Q (Stone, IAEA, INDC(NDS)-0833, 2021). A site's number counts its element's sites in the structure's order.", "Spin–orbit coupling is left out, which can move the gradients at and beside Ir. In our tests it moved some heavy elements' by next to nothing, and Bi's in Bi₂Se₃ by over half."], "caution": "Some of these results are doubtful; see the notes after them.", "structure": {"cell": {"a": 4.368, "b": 4.409, "c": 17.319}, "sites": [["La", "2a", 0, 0, 0], ["La", "2b", 0.5, 0, 0.2179], ["Ru", "2a", 0, 0, 0.7889], ["Ir", "2b", 0.5, 0, 0.4291], ["Ge", "2a", 0, 0, 0.3575], ["Ge", "2a", 0, 0, 0.6507], ["Ge", "2b", 0.5, 0, 0.5681], ["Ge", "2b", 0.5, 0, 0.8579]], "relaxed_in": "r²SCAN", "starting_structure": "a calculated one from the Open Quantum Materials Database"}, "values": {"sites": {"La1": {"Vzz_1e21_V_per_m2": 3.79, "asymmetry": 0.22, "isotope": "139La", "quadrupole_coupling_size_MHz": 18.9, "highest_NQR_line_MHz": 4.03}, "La2": {"Vzz_1e21_V_per_m2": 3.98, "asymmetry": 0.16, "isotope": "139La", "quadrupole_coupling_size_MHz": 19.8, "highest_NQR_line_MHz": 4.23}, "Ru": {"Vzz_1e21_V_per_m2": -0.97, "asymmetry": 0.39, "isotope": "101Ru", "quadrupole_coupling_size_MHz": 10.8, "highest_NQR_line_MHz": 3.14}, "Ir": {"Vzz_1e21_V_per_m2": -4.73, "asymmetry": 0.06, "Vzz_axis": "along c (towards a neighbouring Ge)", "isotope": "191Ir", "quadrupole_coupling_size_MHz": 93.3, "highest_NQR_line_MHz": 46.7}, "Ge1": {"Vzz_1e21_V_per_m2": -4.08, "asymmetry": 0.71, "isotope": "73Ge", "quadrupole_coupling_size_MHz": 19.3, "highest_NQR_line_MHz": 3.09}, "Ge2": {"Vzz_1e21_V_per_m2": 10.7, "asymmetry": 0.36, "isotope": "73Ge", "quadrupole_coupling_size_MHz": 50.5, "highest_NQR_line_MHz": 8.33}, "Ge3": {"Vzz_1e21_V_per_m2": 10.4, "asymmetry": 0.11, "isotope": "73Ge", "quadrupole_coupling_size_MHz": 49.5, "highest_NQR_line_MHz": 8.24}, "Ge4": {"Vzz_1e21_V_per_m2": 4.58, "asymmetry": 0.95, "isotope": "73Ge", "quadrupole_coupling_size_MHz": 21.7, "highest_NQR_line_MHz": 3.34}}}, "ground_state": {"method": "r²SCAN", "program": "dft", "energy_above_hull_meV_per_atom": 38, "magnetic_order": "none"}, "notes_on_the_results": {"notes": ["By Löwdin's projections in the DFT code, Ir's d orbitals hold 8.09 electrons, and dxy + dx²−y² − (dxz + dyz)/2 − dz² is −0.04, with z along the axis of Vzz. These counts move charge from anions to cations, so they compare only between sites with like neighbours, and to about 0.03 electron. A positive imbalance makes Vzz more positive, but uneven p orbitals, which aren't counted, often outweigh it.", "The gradient at Ir is less sure than the known error says.", "At La1, La2, Ru, Ge1, Ge2, Ge3 and Ge4, a coarser mesh of k-points may change the gradient by up to a quarter, or by 0.04 × 10²¹ V/m² where it is small.", "Where the asymmetry is near 1, Vzz's sign and axis say little."]}, "run_times": {"this_property": ["r²SCAN single point with electric field gradients (8 atoms, 2,560 k-points): 3.1 min on 4 vCPUs (Intel Xeon).", "r²SCAN single point with electric field gradients on a coarser k-mesh as a check (8 atoms, 1,188 k-points): 56 s on 4 vCPUs (Intel Xeon).", "r²SCAN single point (8 atoms, 512 k-points): 50 s on 4 vCPUs (AMD EPYC).", "Together these used 20 vCPU-minutes."]}}